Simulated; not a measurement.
{"formula": "Nb3Au", "space_group": "P4/mmm", "property": "optical response and colour of a metal", "method": {"name": "r²SCAN", "program": "dft", "known_error": "In our tests on 21 metals, its reflectance near 633 nm missed the measured one by 4 percentage points in the median, but by 19 to 28 in copper, TiN and AuAl₂, and in an earlier test by 38 in VN."}, "notes": ["The spectrum is that of independent particles, without local fields or spin–orbit coupling. The free electrons' damping isn't calculated, but taken as 0.1 eV. The transitions between bands are smeared by 0.1 eV, and their lifetimes, which would smooth peaks and dips, are left out.", "A reflectance is a flat surface's at normal incidence, and the colour is that of its mirror reflection in daylight. They and ε are means over polarisations. The film is free-standing and has that mean ε, and the sunlight is AM1.5G. The sphere is far smaller than the wavelength, and a value for a range is a mean over photon energy.", "r²SCAN puts the filled d bands of Au too high, so any transitions from them begin too low, in a true metal by some tenths of an eV.", "The lowest plasmon is taken as the first energy at which ε₁ rises through zero with an ε₂ under 2, or under 5 if that zero is sharp. The strongest peak of energy loss can lie far higher. Over 8 eV ε₁ often grazes zero, so the plasmon can be many eV wide, and another zero could have counted. Its energy hasn't been tested against measurement."], "structure": {"cell": {"a": 3.38, "c": 6.242}, "sites": [["Nb", "1a", 0, 0, 0], ["Nb", "2h", 0.5, 0.5, 0.2383], ["Au", "1b", 0, 0, 0.5]], "relaxed_in": "r²SCAN", "starting_structure": "a calculated one from the Alexandria database"}, "values": {"unscreened_plasma_energy_of_free_electrons_eV": 5.12, "least_unscreened_plasma_energy_over_polarisations_eV": 4.9, "polarisation_of_plasmon_and_onset": "along c", "lowest_plasmon_eV": 12.79, "interband_onset_eV": null, "reflectance_percent": {"450 nm": 57, "550 nm": 59, "633 nm": 58, "650 nm": 60}, "permittivity_at_633_nm": {"ε1": -2.5, "ε2": 24}, "interband_ε2": {"0.5 eV": 84, "0.75 eV": 52, "1 eV": 45, "1.25 eV": 44, "1.5 eV": 35, "2 eV": 24, "3 eV": 17, "5 eV": 12}, "plasmonic_quality_−ε1/ε2_at_633_nm": 0.1, "colour_CIELAB": {"L*": 81, "a*": -2, "b*": 2, "C*": 3}, "sunlight_absorbed_by_an_opaque_piece_percent": 36, "daylight_through_a_10_nm_film_percent": 17, "width_of_hyperbolic_range_eV": 0.0, "absorption_of_a_small_sphere_in_water_um2_per_um3": {"400 to 700 nm": 12, "700 to 1350 nm": 3.7}, "mean_interband_ε2_from_800_to_2500_nm": 49}, "ground_state": {"method": "r²SCAN", "program": "dft", "energy_above_hull_meV_per_atom": 45, "magnetic_order": "none"}, "notes_on_the_results": {"notes": ["The free electrons' plasma energy is 5.12 eV (4.9 across c and 5.5 along c). The plasmon is given for light polarised along c, where the crystal conducts best. That polarisation's ε₁ first rises through zero at 3.24 eV, but with an ε₂ of 14 that is too damped to count as a plasmon. The lowest zero that is sharp, or has little loss, is the plasmon at 12.79 eV.", "For light polarised along c, the ε₂ of the transitions between bands is already over 1 at 0.3 eV, the lowest energy that is looked at, so no onset is given. A clear window, in which it stays under 1 just above the plasmon, is looked for only where the plasmon lies under 5 eV.", "At 633 nm, depending on the polarisation, it reflects 57% across c and 62% along c, a contrast of 5 points.", "The absorption of a small sphere of it in water has no strong, clear peak between 0.5 and 5 eV, but rises to 43 μm² per μm³ by 5 eV. The sphere's plasmon needs ε₁ near −3.5 and a small ε₂.", "From 3.24 eV to 4.10 eV, ε₁ is negative for one polarisation and positive for another, and that is the widest of several such stretches. But to count as hyperbolic it has to be larger in size than ε₂ in both, and no such range is 0.05 eV wide. Within that stretch it comes nearest at 3.92 eV, where ε is −2.3 + 16i across c and 4.1 + 19i along c.", "The remaining notes are on the crystal's structure and ground state.", "Another structure of this formula, a measured one (COD 1510254) in space group Pm-3n, lies 39 meV per atom below the crystal."]}, "run_times": {"this_property": ["r²SCAN single point with independent-particle optics (4 atoms, 810 k-points, 405-point k-mesh for the optics, 67 bands, k·p interpolation between the k-points): 46 s on 4 vCPUs (Intel Xeon)."]}}